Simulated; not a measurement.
{"formula": "Cs3Sn2I9", "space_group": "P-3m1", "property": "plasma frequency and Fermi velocity", "method": {"name": "r²SCAN+rVV10", "program": "The DFT code and BoltzTraP2 26.3.1", "known_error": "In our tests on 28 metals, its plasma frequencies missed the measured ones by 13% in the median and were mostly too high, most of all in the magnets Fe and FeSn, at 1.7 and 2.6 times the measured."}, "notes": ["The sums over the Fermi surface are at 300 K, without spin–orbit coupling. The plasma frequency is Drude's, unscreened. All electrons are taken to have one mean free path λ, which isn't calculated. Correlations that make electrons heavier are left out."], "caution": "Some of these results are doubtful; see the notes after them.", "values": {"plasma_frequency_eV": 0.47, "rms_fermi_velocity_1e5_m_per_s": 3.1, "resistivity_times_mean_free_path_1e-16_ohm_m2": 705, "lowest_plasma_frequency_eV": 0.2, "highest_plasma_frequency_eV": 0.56, "resistivity_times_mean_free_path_along_best_axis_1e-16_ohm_m2": 503, "resistivity_times_mean_free_path_along_worst_axis_1e-16_ohm_m2": null}, "structure": {"cell": {"a": 8.328, "c": 10.232}, "sites": [["Cs", "1a", 0, 0, 0], ["Cs", "2d", "1/3", "2/3", 0.3377], ["Sn", "2d", "1/3", "2/3", 0.8151], ["I", "3e", 0.5, 0, 0], ["I", "6i", 0.1657, 0.8343, 0.6641]], "relaxed_in": "r²SCAN+rVV10", "starting_structure": "a calculated one from the Alexandria database"}, "ground_state": {"method": "r²SCAN+rVV10", "program": "dft", "energy_above_hull_meV_per_atom": 4, "magnetic_order": "none"}, "notes_on_the_results": {"notes": ["The plasma frequency is 0.56 eV in the ab plane and 0.20 along c, with a root mean square of 0.47. On their own k-mesh, these sums have 0.039 states per eV and atom at the Fermi level.", "The resistivity times λ is 503 × 10⁻¹⁶ Ω m² in the ab plane and 3600 along c, with a harmonic mean of 705. A product of over 999 isn't given as a value, since it is only rough, and the k-mesh's noise can make it far too low.", "A plasma frequency under 0.2 eV may be mostly the k-mesh's noise.", "A check of the slopes at some points suggests that the interpolation makes the plasma frequency about 3% too high.", "In this method it has few carriers, whose number rests on a slight overlap of the bands, so these figures are only rough.", "The remaining notes are on the crystal's structure and ground state.", "The ground state's bands, in r²SCAN+rVV10, touch or overlap only slightly, and that functional can close a real gap."]}, "run_times": {"this_property": ["r²SCAN+rVV10 single point with band energies, 30 runs (14 atoms, 36 k-points): from 10 s (bands at 24 k-points) to 4.7 min (bands at 1,328 k-points) on 16 vCPUs (Intel Xeon), summing to 73 min.", "BoltzTraP2, band interpolation and Boltzmann transport, 6 runs (14 atoms, 2 bands): from 2 s (24 irreducible k-points) to 28 s (2,206 irreducible k-points) on 4 vCPUs (Intel Xeon), summing to 40 s.", "BoltzTraP2, band interpolation and Boltzmann transport, 2 runs (14 atoms, 2 bands): 2.8 min (6,569 irreducible k-points) and 18 min (14,606 irreducible k-points) on 32 vCPUs (AMD EPYC).", "Together these used 31 vCPU-hours."]}}